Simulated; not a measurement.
{"series": "Cr on In's site in different crystals, at a charge of 0, as a scatterer of heat", "what_changes": "the host, in order of its own conductivity", "about": "These values are gathered from the members' own records, and the series may have further members that aren't given here. A pair of members is compared in the methods that have both. The methods disagree on it if two put it in opposite orders, each by more than any stated margin, and it's otherwise too close to tell if one is within that margin. Signs are counted likewise. A percentage is null where the mean size is within the margin. Agreement between methods doesn't show that they're right.", "quantities": [{"quantity": "the thermal resistivity that 1e20 defects per cm³ add at 300 K, in m K/kW", "methods_and_checks": ["Each value is from VASP's force constants in that method, our T-matrix for one defect, and phono3py's Boltzmann equation, with our own sum over the three lowest branches. HSE06 and PBEsol take part of their force constants from r²SCAN, so the three aren't independent. Scattering by free carriers is left out, and for dopants that give them the measured added resistivity is typically four times r²SCAN's. For other impurities r²SCAN's is typically off by a factor of 1.6, either way. Both missed our pass mark of 1.5. Defects nearly always lower the conductivity, so the tally of signs says little here."], "members": [{"member": "In2O3", "note": "It's at 24d (0.2838, 0, 0.25).", "r²SCAN": 3.66, "HSE06": 3.29, "PBEsol": 3.98}, {"member": "ordered InGaZnO4", "r²SCAN": 2.53, "HSE06": 2.34, "PBEsol": 2.76}, {"member": "InP", "note": "It's rough in every method, for a reason that its own record gives.", "r²SCAN": 67.3, "HSE06": 84.8, "PBEsol": 65.8}], "agreement": {"all methods": {"on_each_member's_sign": {"agree": 3, "disagree": 0}, "on_each_pair's_order": {"agree": 3, "disagree": 0}}, "HSE06 against r²SCAN": {"on_each_member's_sign": {"agree": 3, "disagree": 0}, "on_each_pair's_order": {"agree": 3, "disagree": 0}, "mean_difference": 5.65, "mean_absolute_difference_as_percent_of_the_mean_size": 24.6, "mean_absolute_difference_in_changes_between_members_as_percent_of_their_mean_size": 27.6}, "PBEsol against r²SCAN": {"on_each_member's_sign": {"agree": 3, "disagree": 0}, "on_each_pair's_order": {"agree": 3, "disagree": 0}, "mean_difference": -0.317, "mean_absolute_difference_as_percent_of_the_mean_size": 2.8, "mean_absolute_difference_in_changes_between_members_as_percent_of_their_mean_size": 2.8}}}, {"quantity": "the fall in the conductivity, as a mean over directions, at 300 K with 1e20 defects per cm³, in per cent", "methods_and_checks": ["Each value is from VASP's force constants in that method, our T-matrix for one defect, and phono3py's Boltzmann equation, with our own sum over the three lowest branches. HSE06 and PBEsol take part of their force constants from r²SCAN, so the three aren't independent. Scattering by free carriers is left out, and for dopants that give them the measured added resistivity is typically four times r²SCAN's. For other impurities r²SCAN's is typically off by a factor of 1.6, either way. Both missed our pass mark of 1.5. Defects nearly always lower the conductivity, so the tally of signs says little here."], "members": [{"member": "In2O3", "note": "It's at 24d (0.2838, 0, 0.25).", "r²SCAN": 4.5, "HSE06": 3.9, "PBEsol": 4.6}, {"member": "ordered InGaZnO4", "r²SCAN": 5.9, "HSE06": 5.6, "PBEsol": 6.0}, {"member": "InP", "note": "It's rough in every method, for a reason that its own record gives.", "r²SCAN": 81.0, "HSE06": 85.6, "PBEsol": 77.5}], "agreement": {"margin": 1.0, "all methods": {"on_each_member's_sign": {"agree": 3, "disagree": 0}, "on_each_pair's_order": {"agree": 3, "disagree": 0}}, "HSE06 against r²SCAN": {"on_each_member's_sign": {"agree": 3, "disagree": 0}, "on_each_pair's_order": {"agree": 3, "disagree": 0}, "mean_difference": 1.23, "mean_absolute_difference_as_percent_of_the_mean_size": 6.0, "mean_absolute_difference_in_changes_between_members_as_percent_of_their_mean_size": 6.8}, "PBEsol against r²SCAN": {"on_each_member's_sign": {"agree": 3, "disagree": 0}, "on_each_pair's_order": {"agree": 3, "disagree": 0}, "mean_difference": -1.1, "mean_absolute_difference_as_percent_of_the_mean_size": 4.0, "mean_absolute_difference_in_changes_between_members_as_percent_of_their_mean_size": 4.7}}}, {"quantity": "the guest's mean stiffness against being moved alone, as a change in per cent from that of the atom that it replaces", "methods_and_checks": ["Each value is from VASP's force constants in that method, our T-matrix for one defect, and phono3py's Boltzmann equation, with our own sum over the three lowest branches. HSE06 and PBEsol take part of their force constants from r²SCAN, so the three aren't independent. Scattering by free carriers is left out, and for dopants that give them the measured added resistivity is typically four times r²SCAN's. For other impurities r²SCAN's is typically off by a factor of 1.6, either way. Both missed our pass mark of 1.5."], "members": [{"member": "In2O3", "note": "It's at 24d (0.2838, 0, 0.25).", "r²SCAN": 1.0, "HSE06": 1.0, "PBEsol": 1.0}, {"member": "ordered InGaZnO4", "r²SCAN": 15.0, "HSE06": 14.0, "PBEsol": 16.0}, {"member": "InP", "note": "It's rough in every method, for a reason that its own record gives.", "r²SCAN": 5.0, "HSE06": -2.0, "PBEsol": 20.0}], "agreement": {"margin": 2.0, "all methods": {"on_each_member's_sign": {"agree": 1, "disagree": 0, "too_close_to_tell": 2}, "on_each_pair's_order": {"agree": 1, "disagree": 2}}, "HSE06 against r²SCAN": {"on_each_member's_sign": {"agree": 1, "disagree": 0, "too_close_to_tell": 2}, "on_each_pair's_order": {"agree": 2, "disagree": 1}, "mean_difference": -2.67, "mean_absolute_difference_as_percent_of_the_mean_size": 38.1, "mean_absolute_difference_in_changes_between_members_as_percent_of_their_mean_size": 50.0}, "PBEsol against r²SCAN": {"on_each_member's_sign": {"agree": 2, "disagree": 0, "too_close_to_tell": 1}, "on_each_pair's_order": {"agree": 2, "disagree": 1}, "mean_difference": 5.33, "mean_absolute_difference_as_percent_of_the_mean_size": 76.2, "mean_absolute_difference_in_changes_between_members_as_percent_of_their_mean_size": 107.1}}}]}